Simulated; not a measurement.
{"formula": "RbZnBP2O8", "space_group": "P-1", "property": "band gap under pressure", "method": {"name": "r²SCAN, from cells of slightly less and more volume with the shape and atoms relaxed, at 0 K", "program": "dft", "known_error": "In our tests of r²SCAN on nine mostly stiff crystals without moments, the gap's dE/d ln V was on average 1.0 eV from the measured one and its dE/dP 7 meV per GPa, though a soft crystal's error per GPa can be many times that."}, "notes": ["The remaining notes are on the crystal's structure and ground state.", "The gap in r²SCAN is typically 20 to 30% too narrow, by our tests."], "structure": {"cell": {"a": 7.46, "b": 7.632, "c": 7.855, "alpha": 118.78, "beta": 101.7, "gamma": 103.62}, "sites": [["Rb", "2i", 0.229, 0.3367, 0.0852], ["Zn", "2i", 0.3016, 0.7058, 0.7585], ["B", "2i", 0.2016, 0.9251, 0.4314], ["P", "2i", 0.0499, 0.2211, 0.4158], ["P", "2i", 0.465, 0.8877, 0.2234], ["O", "2i", 0.0519, 0.7515, 0.4225], ["O", "2i", 0.0935, 0.818, 0.7797], ["O", "2i", 0.095, 0.0127, 0.3353], ["O", "2i", 0.2379, 0.4206, 0.5201], ["O", "2i", 0.3036, 0.8139, 0.3005], ["O", "2i", 0.3356, 0.0967, 0.6467], ["O", "2i", 0.4118, 0.6993, 0.0009], ["O", "2i", 0.4808, 0.1006, 0.2484]], "relaxed_in": "r²SCAN", "starting_structure": "a measured one from the Crystallography Open Database"}, "values": {"gap_slope_with_pressure_meV_per_GPa": 103, "gap_slope_with_log_volume_eV": -3.55, "least_direct_gap_slope_with_log_volume_eV": -3.67, "hydrostatic_bulk_modulus_GPa": 34.7}, "ground_state": {"method": "r²SCAN", "program": "dft", "energy_above_hull_meV_per_atom": 0, "band_gap_eV": 5.75, "magnetic_order": "none"}, "notes_on_the_results": {"notes": ["With 2% less and more volume (steps of 0.02 in ln V), and the shape and atoms relaxed, the pressure changes by +0.73 and −0.65 GPa, which is a bulk modulus of 34.7 GPa. Each 1% of volume changes a by 0.30%, b by 0.43% and c by 0.29%, and the angles too.", "The r²SCAN gap changes by +71 meV when squeezed and by −71 meV when stretched, so dE/d ln V is −3.55 eV and dE/dP is 102.5 meV per GPa.", "The least direct gap changes by +74 meV when squeezed and by −73 meV when stretched, so its dE/d ln V is −3.67 eV and its dE/dP is 105.9 meV per GPa."]}, "run_times": {"this_property": ["r²SCAN relaxation in a fixed cell, 11 runs (26 atoms, 5×5×5 k-mesh): from 28 s (4 steps) to 76 s (6 steps) on 16 vCPUs (AMD EPYC), summing to 8.2 min.", "r²SCAN single point with band energies, 3 runs (26 atoms, 3×3×3 k-mesh, bands at 38 k-points): 10 s each on 16 vCPUs (AMD EPYC), summing to 30 s.", "Together these used 2.3 vCPU-hours."]}}